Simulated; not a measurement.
{"material": "amorphous SiO₂/largely crystalline HfO₂ with an oxide layer of 75% Be and 25% Ga", "family": "dipole layers between amorphous silica and largely crystalline hafnia", "design": {"dopant": "Ga", "codopant": "Be", "share": 75}, "added_cations_1e14_per_cm2": {"Be": 5.44, "Ga": 1.81}, "method": "Learned potentials made this structure. NEP89 quenched the two films, and PET-MAD relaxed them, and then, with every mass set to 25 u, melted the middle of the stack at 5000 K, held it at 3200 K for 4.5 ps, cooled it to 1400 K in 9 ps and then to 100 K, and relaxed it. r²SCAN at 500 eV (PAW, Γ point, dipole correction) then relaxed it for up to 12 steps, towards 0.12 eV/Å. Atoms tagged 0 stayed where the potentials put them, and those tagged 2 moved as one body. The undoped stacks' and crystalline oxides' values were calculated beforehand in the DFT code, with the same PAW files. A threshold shift is the vacuum step of a blank, which is the same stack with a layer of HfO₂, less this stack's.", "check_against_measurements": "This method missed its check: for six elements, differences between mean shifts were 0.32 V off, where 0.25 was allowed and predicting no change gives 0.44. That supports a large change's direction, and not its size. The other quantities are unchecked. No measured shift was compared for Be. No measured shift was compared for Ga.", "limits": "There is no silicon channel, gate metal or fixed charge, and the layer was put at the interface by hand. The potentials have no explicit long-range electrostatics. PET-MAD's energies favour large dipoles more than r²SCAN's do, so it probably exaggerates differences between layers. The slab's free faces can set its gap. The melt's height is fixed by an assumed volume for each oxide, which the added thickness mostly repeats.", "note": "This is one small glass. Its step scatters from glass to glass by 0.6 to 1.2 V, depending on the layer, so only the mean of many is a prediction. A state's shares are as the DFT code divides it among the atoms, and another division would give other shares.", "zero_of_the_shifts": "The blank only adds HfO₂ to HfO₂, which should shift nothing, yet its vacuum step lies 0.26 ± 0.05 V from that of the stack with no layer, for an unknown cause. So the zero of these shifts is unsure by about that much, and those from the blank were mostly more negative than the measured ones.", "threshold_shift_of_all_cells_V": {"mean": 0.144, "standard_error": 0.078, "cells": 127, "mean_from_the_stack_with_no_layer": 0.412}, "r2SCAN": {"vacuum_step_hafnia_less_silica_eV": -1.82, "slab_gap_eV": 4.322, "highest_filled_state_shares": {"O": 0.94, "Si": 0.01, "Hf": 0.02, "Ga": 0.0, "Be": 0.03}, "lowest_empty_state_shares": {"O": 0.4, "Si": 0.0, "Hf": 0.6, "Ga": 0.0, "Be": 0.0}, "threshold_shift_V": 0.675, "largest_force_left_eV_per_angstrom": 0.104, "dopants": {"Be": {"effective_coordination_number": 2.84, "oxygen_bond_angstrom": 1.546, "share_of_its_oxygens_on_Si": 0.27, "share_of_its_oxygens_on_Hf": 0.73}, "Ga": {"effective_coordination_number": 4.4, "oxygen_bond_angstrom": 1.893, "share_of_its_oxygens_on_Si": 0.0, "share_of_its_oxygens_on_Hf": 1.0}}, "Si_O_Si_bridges": 44, "oxygens_on_one_Si": 8, "O_O_bonds": 0}, "structure_from_the_learned_potentials": {"cell_angstrom": [10.5, 10.5, 28.0], "elements": "O O O O O O O O O Si O O Si Si O Si Si Si O O O O O O O Si O O O O O Si O O O O O O O O O O Si Si Si O Si O O O Si O O O Si Si O O Si Si Si O Si O Si Si O O Si O Si Si O Hf O O Hf Hf Hf O O Hf Hf O O O O Hf O O O O Hf Hf Hf Hf Hf O O O O Hf Hf O O O Hf O Hf O O O Hf Hf O O Hf O O Hf O Hf O O O Hf Hf O O O O O O Hf O O O O O O O O O O Ga O Be O O O Ga O Be O O O O Be Be Be Be", "tags": "01101110110101000101001000100111001000011100110111111101000100000100111121112212122111121122111111222112222212221121222222121221111122122212111111111111111111111", "positions_angstrom": [[2.528, 2.356, 7.863], [2.755, 8.017, 11.072], [9.026, 10.246, 11.009], [9.384, 2.866, 5.59], [5.045, 3.566, 13.19], [9.902, 3.332, 11.441], [8.592, 10.464, 13.825], [5.701, 1.542, 8.248], [5.047, 1.956, 10.812], [1.601, 7.81, 10.001], [9.777, 0.232, 5.86], [0.694, 6.582, 10.543], [1.121, 2.605, 8.637], [9.141, 0.595, 12.369], [4.651, 5.591, 5.32], [5.046, 5.304, 8.475], [5.757, 1.38, 6.635], [9.662, 9.312, 9.849], [10.267, 6.33, 7.676], [8.059, 1.76, 12.298], [6.161, 8.542, 7.978], [0.676, 4.146, 8.48], [4.631, 8.166, 12.668], [8.3, 8.687, 6.308], [2.06, 7.514, 8.461], [2.782, 2.344, 6.244], [3.433, 0.017, 12.021], [6.246, 7.569, 5.535], [6.214, 5.723, 7.443], [8.972, 7.875, 10.057], [0.754, 9.194, 10.078], [9.57, 6.551, 10.751], [2.756, 3.814, 5.556], [6.211, 10.37, 6.161], [7.528, 2.692, 9.986], [10.495, 1.789, 7.796], [9.468, 9.701, 8.314], [2.093, 6.323, 6.151], [4.251, 1.66, 6.022], [4.801, 9.235, 10.127], [1.166, 1.997, 10.116], [6.461, 7.426, 10.712], [6.706, 8.83, 6.481], [8.045, 3.649, 6.177], [3.868, 9.116, 11.461], [7.476, 4.218, 12.23], [3.29, 5.213, 6.139], [7.148, 8.617, 12.864], [0.169, 1.12, 12.522], [4.664, 6.692, 9.206], [6.357, 4.5, 13.388], [5.465, 4.055, 9.36], [3.359, 1.191, 14.388], [9.232, 6.441, 12.299], [1.117, 7.121, 7.19], [8.247, 3.094, 11.396], [1.428, 1.684, 5.596], [7.371, 4.934, 5.348], [9.78, 4.975, 8.442], [0.755, 2.392, 11.635], [6.162, 5.963, 5.837], [6.855, 2.518, 6.2], [9.676, 9.382, 6.744], [8.59, 4.231, 7.616], [10.389, 1.69, 6.164], [5.592, 8.002, 9.423], [3.717, 4.89, 7.669], [0.492, 8.458, 6.498], [6.146, 7.486, 12.302], [9.064, 5.297, 9.854], [5.924, 2.502, 9.586], [6.984, 9.803, 13.947], [3.62, 9.101, 22.68], [2.074, 4.775, 15.279], [2.096, 0.466, 16.974], [5.395, 8.494, 17.261], [1.87, 2.701, 22.249], [1.871, 7.95, 22.247], [0.276, 9.44, 17.263], [7.122, 6.66, 22.616], [5.692, 6.071, 16.769], [3.62, 5.286, 21.149], [5.371, 7.949, 22.248], [8.914, 5.732, 16.982], [2.144, 2.844, 12.318], [1.318, 2.958, 15.406], [7.126, 5.62, 18.96], [0.124, 0.036, 21.149], [0.029, 5.526, 19.113], [7.182, 8.19, 18.871], [0.118, 3.851, 22.673], [5.369, 9.416, 20.86], [1.932, 1.64, 18.609], [5.225, 1.656, 18.525], [5.417, 6.968, 18.588], [7.083, 9.595, 17.325], [7.126, 4.639, 16.894], [8.977, 8.583, 17.135], [0.121, 6.662, 22.616], [3.622, 1.411, 22.622], [1.871, 4.165, 20.858], [3.649, 9.419, 17.236], [3.98, 1.977, 12.504], [8.873, 9.42, 20.856], [1.873, 1.438, 20.668], [8.874, 6.691, 20.662], [8.87, 2.699, 22.242], [0.122, 9.103, 22.674], [9.007, 1.611, 18.454], [7.118, 3.849, 22.669], [5.367, 1.437, 20.662], [7.122, 1.41, 22.613], [8.874, 7.036, 18.568], [1.858, 6.786, 18.48], [5.37, 6.688, 20.664], [0.328, 2.782, 18.324], [5.369, 2.7, 22.243], [8.87, 4.168, 20.854], [8.876, 1.44, 20.66], [0.12, 5.285, 21.147], [1.873, 6.687, 20.664], [7.121, 0.033, 21.147], [1.874, 8.282, 16.927], [3.621, 3.852, 22.675], [3.616, 6.438, 14.831], [7.12, 5.285, 21.147], [3.621, 0.034, 21.153], [0.121, 0.262, 18.888], [7.162, 0.634, 18.899], [3.607, 0.25, 19.028], [3.746, 5.44, 18.895], [1.272, 5.398, 16.982], [1.874, 9.414, 20.856], [8.872, 7.952, 22.244], [5.76, 3.439, 17.842], [3.62, 6.66, 22.619], [0.121, 1.41, 22.619], [5.368, 4.166, 20.853], [0.293, 10.462, 15.315], [7.121, 9.101, 22.673], [8.551, 3.302, 17.594], [3.536, 7.968, 18.742], [3.461, 2.815, 18.455], [0.237, 8.004, 18.805], [1.718, 1.207, 15.218], [3.858, 9.171, 15.109], [9.305, 0.256, 15.281], [0.798, 5.628, 14.068], [6.081, 6.105, 13.099], [5.287, 0.442, 16.993], [10.216, 4.443, 17.632], [3.795, 4.459, 16.346], [10.2, 5.998, 13.276], [7.079, 9.221, 15.4], [5.719, 0.274, 13.735], [8.742, 0.597, 16.716], [6.924, 4.372, 14.909], [4.108, 4.164, 17.871], [4.502, 5.72, 15.851], [3.914, 7.845, 14.33], [4.36, 0.002, 14.494]]}, "structure_after_r2SCAN": {"cell_angstrom": [10.5, 10.5, 28.0], "elements": "O O O O O O O O O Si O O Si Si O Si Si Si O O O O O O O Si O O O O O Si O O O O O O O O O O Si Si Si O Si O O O Si O O O Si Si O O Si Si Si O Si O Si Si O O Si O Si Si O Hf O O Hf Hf Hf O O Hf Hf O O O O Hf O O O O Hf Hf Hf Hf Hf O O O O Hf Hf O O O Hf O Hf O O O Hf Hf O O Hf O O Hf O Hf O O O Hf Hf O O O O O O Hf O O O O O O O O O O Ga O Be O O O Ga O Be O O O O Be Be Be Be", "tags": "01101110110101000101001000100111001000011100110111111101000100000100111121112212122111121122111111222112222212221121222222121221111122122212111111111111111111111", "positions_angstrom": [[2.528, 2.356, 7.863], [2.828, 8.066, 11.07], [9.132, 10.357, 10.944], [9.384, 2.866, 5.59], [5.142, 3.637, 13.15], [10.005, 3.373, 11.388], [8.812, 10.449, 13.751], [5.701, 1.542, 8.248], [5.19, 1.956, 10.815], [1.666, 7.832, 10.008], [9.777, 0.232, 5.86], [0.78, 6.598, 10.568], [1.121, 2.605, 8.637], [9.284, 0.66, 12.321], [4.651, 5.591, 5.32], [5.046, 5.304, 8.475], [5.757, 1.38, 6.635], [9.732, 9.336, 9.844], [10.267, 6.33, 7.676], [8.204, 1.828, 12.305], [6.161, 8.542, 7.978], [0.676, 4.146, 8.48], [4.774, 8.184, 12.619], [8.3, 8.687, 6.308], [2.06, 7.514, 8.461], [2.782, 2.344, 6.244], [3.55, 0.05, 12.02], [6.246, 7.569, 5.535], [6.214, 5.723, 7.443], [9.062, 7.908, 10.15], [0.824, 9.219, 10.056], [9.66, 6.555, 10.788], [2.756, 3.814, 5.556], [6.211, 10.37, 6.161], [7.628, 2.664, 9.926], [10.495, 1.789, 7.796], [9.468, 9.701, 8.314], [2.093, 6.323, 6.151], [4.251, 1.66, 6.022], [4.889, 9.241, 10.12], [1.237, 1.99, 10.104], [6.542, 7.391, 10.649], [6.706, 8.83, 6.481], [8.045, 3.649, 6.177], [3.963, 9.146, 11.451], [7.53, 4.256, 12.071], [3.29, 5.213, 6.139], [7.322, 8.613, 12.748], [0.306, 1.18, 12.505], [4.667, 6.687, 9.22], [6.497, 4.522, 13.3], [5.516, 4.05, 9.338], [3.641, 1.235, 14.35], [9.362, 6.408, 12.344], [1.117, 7.121, 7.19], [8.35, 3.114, 11.323], [1.428, 1.684, 5.596], [7.371, 4.934, 5.348], [9.78, 4.975, 8.442], [0.863, 2.448, 11.607], [6.162, 5.963, 5.837], [6.855, 2.518, 6.2], [9.676, 9.382, 6.744], [8.59, 4.231, 7.616], [10.389, 1.69, 6.164], [5.625, 7.984, 9.41], [3.717, 4.89, 7.669], [0.492, 8.458, 6.498], [6.282, 7.493, 12.241], [9.112, 5.33, 9.868], [6.011, 2.507, 9.559], [7.223, 9.764, 13.874], [3.97, 9.08, 22.534], [2.392, 4.754, 15.115], [2.4, 0.435, 16.855], [5.717, 8.475, 17.156], [2.221, 2.68, 22.103], [2.221, 7.929, 22.101], [0.619, 9.4, 17.144], [7.472, 6.639, 22.47], [6.006, 6.039, 16.632], [3.97, 5.265, 21.003], [5.721, 7.928, 22.102], [9.248, 5.707, 16.824], [2.264, 2.915, 12.262], [1.569, 2.954, 15.288], [7.473, 5.591, 18.808], [0.474, 0.015, 21.003], [0.37, 5.489, 18.961], [7.525, 8.159, 18.736], [0.468, 3.83, 22.527], [5.72, 9.395, 20.714], [2.268, 1.629, 18.474], [5.568, 1.634, 18.375], [5.751, 6.938, 18.448], [7.417, 9.564, 17.202], [7.447, 4.612, 16.742], [9.318, 8.558, 17.001], [0.472, 6.641, 22.47], [3.972, 1.39, 22.476], [2.221, 4.144, 20.712], [3.975, 9.394, 17.137], [4.091, 2.033, 12.459], [9.223, 9.399, 20.71], [2.223, 1.417, 20.522], [9.224, 6.67, 20.516], [9.221, 2.678, 22.096], [0.472, 9.082, 22.528], [9.338, 1.592, 18.312], [7.468, 3.828, 22.523], [5.718, 1.416, 20.516], [7.472, 1.389, 22.467], [9.213, 7.002, 18.418], [2.199, 6.749, 18.333], [5.721, 6.667, 20.518], [0.663, 2.758, 18.173], [5.719, 2.678, 22.097], [9.22, 4.147, 20.708], [9.226, 1.419, 20.514], [0.47, 5.264, 21.001], [2.223, 6.666, 20.518], [7.471, 0.012, 21.001], [2.21, 8.246, 16.805], [3.971, 3.831, 22.529], [3.876, 6.467, 14.773], [7.47, 5.264, 21.001], [3.971, 0.013, 21.007], [0.455, 0.246, 18.75], [7.499, 0.603, 18.774], [3.951, 0.234, 18.887], [4.087, 5.402, 18.746], [1.608, 5.376, 16.828], [2.224, 9.393, 20.71], [9.222, 7.931, 22.098], [6.098, 3.412, 17.694], [3.971, 6.639, 22.473], [0.471, 1.389, 22.473], [5.718, 4.145, 20.707], [0.579, 10.431, 15.195], [7.471, 9.08, 22.527], [8.879, 3.282, 17.458], [3.865, 7.934, 18.627], [3.801, 2.788, 18.306], [0.576, 7.973, 18.673], [1.976, 1.2, 15.13], [4.134, 9.202, 15.029], [9.592, 0.214, 15.168], [1.081, 5.637, 13.958], [6.23, 6.136, 13.077], [5.628, 0.424, 16.851], [10.555, 4.414, 17.461], [4.107, 4.415, 16.194], [10.423, 6.023, 13.255], [7.371, 9.114, 15.294], [5.993, 0.269, 13.694], [9.032, 0.575, 16.585], [7.169, 4.329, 14.769], [4.439, 4.128, 17.713], [4.791, 5.704, 15.737], [4.146, 7.872, 14.255], [4.646, 0.042, 14.441]]}, "run_times": ["melt and quench of 2 cells with the learned potential PET-MAD, 64 runs (161 atoms): 1,880 to 5,848 s each on 4 vCPUs (AMD EPYC, Intel Xeon).", "r²SCAN relaxation, 127 runs (161 atoms): 128 to 845 s each on 16 vCPUs (AMD EPYC, Intel Xeon).", "HSE06 single point, 4 runs (161 atoms): 317 to 617 s each on 16 vCPUs (AMD EPYC)."]}